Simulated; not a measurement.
{"formula": "Y2MgPd4Ge3", "space_group": "P-4m2", "property": "optical response and colour of a metal", "method": {"name": "r²SCAN", "program": "dft", "known_error": "In our tests on 21 metals, its reflectance near 633 nm missed the measured one by 4 percentage points in the median, but by 19 to 28 in copper, TiN and AuAl₂, and in an earlier test by 38 in VN."}, "notes": ["The spectrum is that of independent particles, without local fields or spin–orbit coupling. The free electrons' damping isn't calculated, but taken as 0.1 eV. The transitions between bands are smeared by 0.1 eV, and their lifetimes, which would smooth peaks and dips, are left out.", "A reflectance is a flat surface's at normal incidence, and the colour is that of its mirror reflection in daylight. They and ε are means over polarisations. The film is free-standing and has that mean ε, and the sunlight is AM1.5G. The sphere is far smaller than the wavelength, and a value for a range is a mean over photon energy.", "The lowest plasmon is taken as the first energy at which ε₁ rises through zero with an ε₂ under 2, or under 5 if that zero is sharp. The strongest peak of energy loss can lie far higher. Over 8 eV ε₁ often grazes zero, so the plasmon can be many eV wide, and another zero could have counted. Its energy hasn't been tested against measurement."], "structure": {"cell": {"a": 4.176, "c": 10.64}, "sites": [["Y", "2g", 0, 0.5, 0.2606], ["Mg", "1a", 0, 0, 0], ["Pd", "1c", 0.5, 0.5, 0.5], ["Pd", "1d", 0, 0, 0.5], ["Pd", "2g", 0, 0.5, 0.8581], ["Ge", "1b", 0.5, 0.5, 0], ["Ge", "2g", 0, 0.5, 0.6323]], "relaxed_in": "r²SCAN", "starting_structure": "a calculated one from the Alexandria database"}, "values": {"unscreened_plasma_energy_of_free_electrons_eV": 4.06, "least_unscreened_plasma_energy_over_polarisations_eV": 3.25, "polarisation_of_plasmon_and_onset": "across c", "lowest_plasmon_eV": 14.6, "interband_onset_eV": null, "reflectance_percent": {"450 nm": 38, "550 nm": 48, "633 nm": 53, "650 nm": 54}, "permittivity_at_633_nm": {"ε1": -4.3, "ε2": 9.9}, "interband_ε2": {"0.5 eV": 118, "0.75 eV": 47, "1 eV": 28, "1.25 eV": 18, "1.5 eV": 13, "2 eV": 9.5, "3 eV": 9.2, "5 eV": 6.4}, "plasmonic_quality_−ε1/ε2_at_633_nm": 0.44, "colour_CIELAB": {"L*": 75, "a*": 2, "b*": 10, "C*": 11}, "sunlight_absorbed_by_an_opaque_piece_percent": 39, "daylight_through_a_10_nm_film_percent": 42, "width_of_hyperbolic_range_eV": 0.0, "absorption_of_a_small_sphere_in_water_um2_per_um3": {"400 to 700 nm": 24, "700 to 1350 nm": 7.0}, "mean_interband_ε2_from_800_to_2500_nm": 38}, "ground_state": {"method": "r²SCAN", "program": "dft", "energy_above_hull_meV_per_atom": 63, "magnetic_order": "none"}, "notes_on_the_results": {"notes": ["The free electrons' plasma energy is 4.06 eV (4.4 across c and 3.3 along c). The plasmon is given for light polarised across c, where the crystal conducts best. That polarisation's ε₁ first rises through zero at 2.03 eV, but with an ε₂ of 10 that is too damped to count as a plasmon. The lowest zero that is sharp, or has little loss, is the plasmon at 14.60 eV.", "For light polarised across c, the ε₂ of the transitions between bands is already over 1 at 0.3 eV, the lowest energy that is looked at, so no onset is given. A clear window, in which it stays under 1 just above the plasmon, is looked for only where the plasmon lies under 5 eV.", "At 633 nm, by axis, ε is −0.85 + 10i across c and −11 + 9.7i along c. Depending on the polarisation, it reflects 44% across c and 71% along c, a contrast of 27 points.", "The absorption of a small sphere of it in water has no strong, clear peak between 0.5 and 5 eV, but rises to 60 μm² per μm³ by 5 eV. The sphere's plasmon needs ε₁ near −3.5 and a small ε₂.", "From 4.38 eV to 6.37 eV, ε₁ is negative for one polarisation and positive for another, and that is the widest of several such stretches. But to count as hyperbolic it has to be larger in size than ε₂ in both, and no such range is 0.05 eV wide. Within that stretch it comes nearest at 4.96 eV, where ε is 1.2 + 6.1i across c and −1.2 + 6.8i along c."]}, "run_times": {"this_property": ["r²SCAN single point with independent-particle optics (10 atoms, 324 k-points, 162-point k-mesh for the optics, 162 bands, k·p interpolation between the k-points): 1.8 min on 4 vCPUs (Intel Xeon)."]}}